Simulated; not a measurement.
{"step": "CF* → C* + F*", "face": "W(110)", "about": "Part of a network of reactions for the thermal atomic layer deposition of W on itself. The slab was cut from the crystal at rev-vdW-DF2's lattice (a = 3.172 Å), and is 6.7 Å thick, with its lowest 50% of atoms held. In rev-vdW-DF2's tests of this slab with Cl, CO and an adatom, a finer k-mesh than the energies' moved an energy of adsorption by up to 0.04 eV (2.1%), a wider cell (where the site was the same) by 0.010 eV (0.5%), and more held layers by 0.02 eV (0.8%), where the percentages are of those energies' mean size.", "method": "Plane-wave PAW DFT in our DFT code. rev-vdW-DF2 made the structures and vibrations, from starts that learned potentials proposed, and r²SCAN+rVV10, optB88-vdW and RPBE are single points on those structures. optB88-vdW is close kin to rev-vdW-DF2, so their agreement shows little, and RPBE has no dispersion, so it binds large fragments too weakly. A star marks what is adsorbed. Each fragment is alone in its cell on a clean face, where a film that grows is crowded and rough. Energies are electronic, with no zero-point energy unless they say so. The slab is W64, with its lowest 32 atoms held, in a cell of 1.14 nm² by 22.5 Å, with a dipole correction. Its k-mesh is 3×3 for structures and 3×3 for energies, which are extrapolated from a Gaussian smearing of 0.2 eV. Each energy had a search for lower electronic states. rev-vdW-DF2's also tested for a magnet, and the other methods have spin only where it found one. Wavenumbers are with the slab held still, so by the reduced mass the stretch of a bond to one of its atoms is too low, by up to about half where that atom is much the lighter. Reactants and products are each at their lowest found, and apart, from runs that aren't among those timed here. Atoms count as bonded within 1.22 times the sum of their covalent radii plus 0.1 Å, and hollows of different stacking aren't told apart.", "search": "The learned potential PET-MAD began 18 scans and 40 guesses with the bonds half made, and refined the lowest, which it also tried at 24 other places. Another learned potential climbed from 32 copies of the lowest tops. DFT tried 3 of the lowest paths, and a lower one may exist. Moves between sites and conformers are taken to be faster than the step. One calculator jumped between all these structures, which is the likely cause of any warning on its trajectory's energy.", "known_errors": ["Against 15 barriers of small molecules on Ru, Rh, Ir and NiAl, derived from measurements (three are those of functionals that match molecular beams, one of them RPBE), the mean absolute error was 0.41 eV (46% of the mean size) in rev-vdW-DF2, 0.50 (55%) in r²SCAN+rVV10, 0.35 (39%) in optB88-vdW and 0.16 (18%) in RPBE. On average rev-vdW-DF2 put the 7 from the gas 0.56 eV (77%) too low, the 5 splittings on the surface 0.29 eV (31%) too low and the 3 recombinations 0.28 eV (22%) too high. In rev-vdW-DF2, 29 differences between them of over 0.2 eV (0.87 on average) were 58% off, and 86% had the right sign. So rev-vdW-DF2 missed our pass mark (0.2 eV and 25%, with differences under 50% off and 85% right in sign). RPBE met it. Trends between faces are barely tested. No measured case had a halogen, a precursor or a large ligand, or was on Mo or a silicide.", "A random 162 steps were searched again on PET-MAD alone, about three times as hard and from another seed. In rev-vdW-DF2 its top was over 0.1 eV lower (about 14% of a typical barrier) in 24, and that much higher in 11. Only 10 of the lower ones were converged saddles that lead to the products, and those were at most 0.5 eV lower.", "As a test of the program alone, VASP made r²SCAN+rVV10 single points on the same structures for 1099 steps of smaller fragments without spin. Its barriers differed from our DFT code's by a mean 0.004 eV (0.6% of their mean size), and by at most 0.03."], "outcome": "The top is a saddle that was converged on DFT's forces, with a negative curvature along its mode. DFT relaxations from its two sides gave the structures before and after it. Those could stop at 0.05 eV/Å, so either may be a shelf and no true minimum.", "top_above_the_reactants_eV": {"rev-vdW-DF2": 0.7, "r²SCAN+rVV10": 0.76, "optB88-vdW": 0.69, "RPBE": 0.82, "range": "0.13 eV, 18% of their mean size (0.07 eV without RPBE)"}, "reaction_energy_eV": {"rev-vdW-DF2": -1.32, "r²SCAN+rVV10": -1.5, "optB88-vdW": -1.34, "RPBE": -1.05, "range": "0.45 eV, 35% of their mean size (0.18 eV without RPBE)", "signs": "agree"}, "rates": {"about": "By transition-state theory, at kT/h over the highest in free energy of the top and the two sides, with no tunnelling, diffusion or count of equivalent paths. Where two fragments meet, a constant is per site, and is to be multiplied by both coverages. The adsorbate's atoms vibrate harmonically on a rigid slab, with imaginary modes and those under 50 cm⁻¹ raised to that, which understates the entropy of what is loosely bound.", "°C": [200, 300, 400], "forward": {"rev-vdW-DF2_zero_point_change_to_the_top_eV": -0.04, "rev-vdW-DF2_prefactor_over_the_top_at_300_°C_per_s": "4.2e+12", "log10_rate_constant_per_s": {"rev-vdW-DF2": [5.5, 6.7, 7.6], "r²SCAN+rVV10": [4.8, 6.2, 7.2], "optB88-vdW": [5.6, 6.9, 7.8], "RPBE": [4.2, 5.7, 6.8], "range": [1.4, 1.2, 1.0], "range_without_RPBE": [0.8, 0.7, 0.6]}}, "backward": {"rev-vdW-DF2_zero_point_change_to_the_top_eV": -0.03, "rev-vdW-DF2_prefactor_over_the_top_at_300_°C_per_s": "5.0e+12", "log10_rate_constant_per_s": {"rev-vdW-DF2": [-8.6, -4.9, -2.2], "r²SCAN+rVV10": [-11.2, -7.0, -4.0], "optB88-vdW": [-8.6, -4.9, -2.3], "RPBE": [-7.0, -3.5, -1.1], "range": [4.2, 3.5, 2.9], "range_without_RPBE": [2.6, 2.1, 1.8]}}}, "in_rev-vdW-DF2": {"apart": {"CF*": "C to 4 W", "C*": "C to 5 W", "F*": "F to 2 W"}, "along_the_path": {"before": {"eV_against_the_top_on_the_structures_mesh": -0.7, "parting_C1–F2_Å": 1.37, "bonded": "C to 4 W"}, "top": {"eV_against_the_top_on_the_structures_mesh": 0.0, "parting_C1–F2_Å": 1.67, "bonded": "C to 4 W; F to 1 W"}, "after": {"eV_against_the_top_on_the_structures_mesh": -1.77, "parting_C1–F2_Å": 2.96, "bonded": "C to 5 W; F to 1 W"}}, "at_the_top": {"bonds_to_the_slab_Å": {"C1–W(s)": [2.04, 2.04, 2.25, 2.35], "F2–W(s)": [2.38]}, "own_bonds_Å": {"C1–F2": 1.67}, "bader_charge_e": -1.42, "bader_charges_e": {"C1": -0.85, "F2": -0.57}, "work_function_eV": {"clean": 5.02, "with_it": 5.27}, "d_band_centre_of_the_bonded_atoms_when_clean_eV": 0.0, "largest_move_of_a_slab_atom_Å": 0.25, "wavenumbers_cm-1": "281i 143 247 335 465 720", "structure_Å": "C1 0.00 0.00 0.89; F2 -0.84 0.59 2.21; W(s) 1.80 -1.27 0.06; W(s) 1.12 1.46 -0.01; W(s) -1.00 -1.54 -0.01; W(s) -1.71 1.21 0.08"}}, "run_times": ["a search for a fragment's poses with the learned potential PET-MAD (66 atoms): 84 s on 16 vCPUs (AMD EPYC).", "a search for a step's saddles with the learned potential PET-MAD (66 atoms): 518 s on 16 vCPUs (AMD EPYC).", "rev-vdW-DF2 search for a saddle and its ends in our DFT code, with the learned potential PET-MAD choosing the steps (66 atoms): 4,976 s on 16 vCPUs (Intel Xeon).", "rev-vdW-DF2 relaxation of a slab in our DFT code (64 atoms): 78 s on 16 vCPUs (Intel Xeon).", "rev-vdW-DF2 single point on a slab in our DFT code, with a search for lower electronic states, 3 runs (64 to 66 atoms): 35 to 520 s each on 16 vCPUs (AMD EPYC, Intel Xeon).", "r²SCAN+rVV10 single point on a slab in our DFT code, with a search for lower electronic states, 2 runs (64 to 66 atoms): 196 to 207 s each on 16 vCPUs (AMD EPYC, Intel Xeon).", "optB88-vdW single point on a slab in our DFT code, with a search for lower electronic states, 2 runs (64 to 66 atoms): 75 to 293 s each on 16 vCPUs (AMD EPYC, Intel Xeon).", "RPBE single point on a slab in our DFT code, with a search for lower electronic states, 2 runs (64 to 66 atoms): 36 to 121 s each on 16 vCPUs (AMD EPYC, Intel Xeon).", "searches for saddles and their ends with a learned potential, and not DFT (66 atoms): 15 s on one shared H100.", "rev-vdW-DF2 force constants of an adsorbate by finite differences in our DFT code (66 atoms): 573 s on 16 vCPUs (Intel Xeon)."]}